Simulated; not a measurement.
{"formula": "Ga0.891Al0.109As", "space_group": "F-43m", "property": "random alloy", "of": {"alloy": "Ga1-xAlxAs", "x": 0.109}, "method": {"name": "r²SCAN on a special quasirandom cell of 110 atoms, at 0 K and without the entropy of mixing; the gap is HSE06's without spin–orbit coupling, self-consistent on one k-point, plus what a dense mesh adds in the end members, and with degenerate band edges averaged", "program": "The DFT code, and icet 4.0 for the arrangement", "known_error": "In our tests on 14 alloys of tetrahedral semiconductors, the gap (with spin–orbit coupling, where that was calculated) was on average 0.2 eV narrower than the measured one (mostly at low temperature); outside the nitrides the bowing was on average 0.1 eV off, and usually too small; and six alloys' interaction parameters lay on average 0.03 eV from those fitted to phase diagrams, usually above."}, "notes": ["The gap with spin–orbit coupling is HSE06's, less the 0.10 eV that the coupling takes from the end members' gaps in r²SCAN, in proportion.", "The distances are means over each shared site's 4 nearest atoms.", "The formation energy is relative to fcc Al, α-Ga and black As (not its usual form).", "Our list of phases has no other structure of this formula, so none was compared."], "structure": {"cell": {"a": 5.669}, "sites": [[{"Ga": 0.891, "Al": 0.109}, "4a", 0, 0, 0], ["As", "4c", 0.25, 0.25, 0.25]], "relaxed_in": "r²SCAN", "starting_structure": "one between the relaxed GaAs and AlAs, both begun in the structure of GaAs, which is a measured one from the Crystallography Open Database"}, "values": {"band_gap_eV": 1.5, "band_gap_with_spin_orbit_eV": 1.4, "gap_type": "direct", "valence_top_at": "Γ", "conduction_bottom_at": "Γ", "gaps_to_the_conduction_edge_at_other_points_eV": {"L": 1.83}, "bowing_at_this_x_eV": 0.18, "end_members_gaps_in_this_structure_eV": {"GaAs": 1.36, "AlAs": 2.09}, "mixing_energy_meV_per_atom": 1.3, "interaction_parameter_eV_per_shared_site": 0.027, "formation_energy_eV_per_atom": -0.471, "density_g_per_cm3": 5.1, "volume_Å3_per_atom": 22.77, "volume_above_vegards_law_percent": 0.0, "mean_nearest_neighbour_distances_Å": {"Ga–As": 2.45, "Al–As": 2.45}}, "ground_state": {"method": "r²SCAN", "program": "dft", "energy_above_hull_meV_per_atom": 1}, "notes_on_the_results": {"notes": ["The bowing is of the gap at Γ, which is 1.36 eV in GaAs and 2.87 in AlAs.", "The structure is the supercell's average, in GaAs's symmetry, and the atoms lie up to 0.00 Å from its sites. A learned potential took the relaxation's first steps, and DFT finished it."]}, "run_times": {"this_property": ["r²SCAN single point, 6 runs (2 atoms): from 1 s (9×9×9 k-mesh) to 4 s (440 k-points) on 4 vCPUs, summing to 17 s.", "r²SCAN relaxation, 2 runs (2 atoms): 2 s (6×6×6 k-mesh, 2 steps) and 4 s (7×7×7 k-mesh, 4 steps) on 4 vCPUs.", "r²SCAN relaxation (110 atoms, 2×2×2 k-mesh, 3 steps): 15 min on 16 vCPUs (Intel Xeon).", "r²SCAN single point with band energies, 8 runs (2 atoms): from 1 s (8×8×8 k-mesh, bands at 2 k-points) to 3 s (6×6×6 k-mesh, bands at 11 k-points) on 4 vCPUs, summing to 13 s.", "r²SCAN single point with band energies (110 atoms, 1 k-point, bands at 5 k-points): 14 min on 16 vCPUs (Intel Xeon).", "The learned potential PET-MAD, relaxations of the shaken end members, with the choice of their supercell (110 atoms): 42 s on 4 vCPUs (Intel Xeon).", "HSE06 single point with band energies, 4 runs (2 atoms, bands at 3 k-points): from 6 s (6×6×6 k-mesh) to 17 s (55 k-points) on 16 vCPUs, summing to 53 s.", "icet and the learned potential PET-MAD, search for a special quasirandom structure, and its relaxation to start DFT from (110 atoms): 43 s on 4 vCPUs (AMD EPYC).", "r²SCAN+SOC single point with band energies, 2 runs (2 atoms, 55 k-points, bands at 3 k-points): 7 to 10 s each on 4 vCPUs.", "HSE06 single point with unfolded bands (110 atoms, 1 k-point, bands at 2 k-points): 24 min on 32 vCPUs (AMD EPYC).", "Together these used 21 vCPU-hours.", "Its runs, timed or not, include those on its pure end members."]}}